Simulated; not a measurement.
{"formula": "MgAgIn", "space_group": "P-62m", "property": "Bader charges", "method": {"name": "r²SCAN, with Bader's analysis of the density", "program": "our DFT code", "known_error": "In our tests on over 100 crystals, our DFT code's and VASP's mean charges of an element differed by 0.01 e in the median, and by about 0.3 e at most, in perchlorates, where our DFT code's match a calculation with all the electrons."}, "notes": ["Sites are numbered by element in the order of the structure's list, and are given only where an element's atoms differ by 0.05 e or more.", "A Bader charge is not an oxidation state: in a salt it's usually smaller, and in an alloy it also counts how the atoms share the space.", "Our own script averages the atoms' charges, and gives any maximum of the density on a bond between two like atoms of a non-metal or metalloid to those atoms.", "Electrons between the atoms, as in an electride, count as an atom's unless the density has a maximum there."], "caution": "The crystal's structure or ground state is in some doubt; see the notes after the results.", "values": {"mean_charges_e": {"Mg": 1.53, "Ag": -1.12, "In": -0.41}, "charges_of_unlike_sites_e": {"Ag1": -1.66, "Ag2": -0.85}, "mean_basin_volumes_Å3": {"Mg": 6.9, "Ag": 26.9, "In": 27.1}}, "structure": {"cell": {"a": 7.973, "c": 3.321}, "sites": [["Mg", "3f", 0.2868, 0, 0], ["Ag", "1b", 0, 0, 0.5], ["Ag", "2c", "1/3", "2/3", 0], ["In", "3g", 0.6285, 0, 0.5]], "relaxed_in": "r²SCAN", "starting_structure": "a calculated one from the Alexandria database"}, "ground_state": {"method": "r²SCAN", "program": "our DFT code", "energy_above_hull_meV_per_atom": 35, "magnetic_order": "none"}, "notes_on_the_results": {"notes": ["The remaining notes are on the crystal's structure and ground state.", "The crystal lies 35 meV per atom above another structure of this formula, one from Alexandria in space group P-62m too but with its atoms arranged differently."]}, "run_times": {"this_property": ["Our DFT code, r²SCAN single point with Bader charges (9 atoms, 735 k-points): 32 s on 4 vCPUs (AMD EPYC)."]}}